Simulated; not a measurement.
{"subject": "A step of wet etching: the Si–Si bond of Si(SiH₃)₂(OH)–SiH₃, attacked in water by HO₂⁻, keeping its O–O bond, with 3 further water molecules", "context": "The cluster is a free molecule that stands for one site of silicon, with no lattice to hold it. The etchant is met in the SC-1 clean. Clusters and etchants are crossed systematically, so this needn't be a workable etch, and one step's rate isn't a film's etch rate.", "cluster_smiles": "O[Si:1]([SiH3])([SiH3])[SiH3:2]", "etchant_smiles": "[O-:3]O", "numbered_atoms": "1 is the centre, 2 leaves it, and 3 or an atom like it attacks. Protons on N, O, S and halogens are free to move, so the names are of the starting forms.", "total_charge": -1, "method": {"search": "A learned potential (OrbMol-v2), with a correction for the solvent that we fitted to DFT, searched at random for the complexes, intermediates and saddles, with protons passing directly or by way of the other molecules. It kept only paths on which the named etchant breaks the named bond, though a water may bind the centre too, and which leave the cluster's other bonds whole. So an attack by another of the molecules, on another bond or on a capping group may be faster. Most of that search ran on a quicker network that we taught to copy the potential, which then refined the lowest. All structures are closed shells, so no path by way of radicals, or of the solid's own electrons and holes, was searched.", "structures_and_vibrations": "B3LYP-D4 in PySCF, in a C-PCM continuum of water with SMD's radii (but at least 2 Å for metals), then converged the lowest candidates, followed each saddle downhill to both its ends by relaxations in short steps, and gave the vibrations, by differences of its forces. Its basis is def2-SVP on H to F, and def2-TZVP on heavier atoms without the main groups' f functions, with diffuse functions on N, chalcogens and halogens. Every structure, vibration and energy here is from DFT or beyond. ", "energies": "Final energies are single points by PySCF, in the def2-TZVPD basis with density fitting, in SMD's continuum of water at 25 °C, with SMD18's radii for Br and I and at least 2 Å for each metal. Elements past Kr have def2's scalar-relativistic core potentials, and there is no other relativity, no spin–orbit coupling and no counterpoise correction. The second continuum is C-PCM, with 1.2 times the van der Waals radii (1.32 Å for H, and at least 2.4 Å for metals) and no surface tensions. The values in a vacuum are on the same structures. There most ions with two or more negative charges don't bind their last electrons, which only the basis holds in. CCSD(T) is a composite estimate of its basis limit in a vacuum, with ωB97M-V's solvation energy added: Hartree–Fock in quadruple zeta, MP2's correlation extrapolated from triple and quadruple zeta (both by PySCF), and Psi4's DLPNO-CCSD(T) less its local MP2 in triple zeta, with its normal cut-offs, but for a tight one on pairs and looser ones on triples. The bases are jun-cc-pV(n+d)Z for H, B to F and Al to Cl, cc-pwCVnZ for the d block, and aug-cc-pwCVnZ less its highest diffuse shell for the heavier p block, with core potentials from Cu on. The d block's outer cores and the heavier p block's d shells are correlated, and other cores are frozen. On 14 small reactions of ours, the local approximation was 0.014 eV (0.6% of their mean size) from canonical CCSD(T) on average, and at most 0.04 eV (3%), and bound every complex a little too weakly.", "charges_and_bond_orders": "Charges, Wiberg's bond orders (both in intrinsic atomic orbitals) and frontier levels are ωB97M-V's in SMD. Atoms are numbered by their lines in that point's own structure, and angles are in degrees.", "free_energies": "A free energy adds to each method's energy the zero-point and thermal terms of a rigid rotor and harmonic oscillator, with Grimme's free-rotor entropy for soft modes, at 1 mol/L. Each state is the lowest arrangement that was found for it, with no symmetry number or entropy of conformers, so values are for one bond. Changes of conformer and of hydrogen bonds, the moves of protons away from an intermediate's centre or within the reactants' and products' complexes, and a metal's uptake of water are all taken to be fast.", "barriers_and_rates": "The barrier is the largest rise in free energy along the path, from the separate reactants, their complex, or any intermediate that is reached before that rise's top. B3LYP-D4, with estimated thermal terms, judges which minima off the path are so reached. But where such a minimum seemed deep enough to raise the barrier, and its way in lay within about 30 kJ/mol of that top, ωB97M-V at 25 °C settles it for all methods. Every method's barrier is along the path that is lowest by ωB97M-V, which needn't be its own lowest. Rates are Eyring's, with no tunnelling or recrossing. The continuum is that of pure water at 25 °C at every temperature, which is a rough stand-in for a hot or concentrated bath, and its own entropy is counted in the energy. Bringing molecules together costs a gas's entropy here, so a barrier from the separate reactants probably grows too fast with temperature, by roughly 15 kJ/mol in 100 K, and these rates give no reliable activation energy."}, "known_errors": "These calculations missed their check against measurements, in every method. On 31 measured rates of molecules in water, ωB97M-V's barriers are 13 kJ/mol (17%) off on average, which is over a hundredfold in rate. It orders 49 of 53 clearly different pairs of molecules' rates rightly, but its differences are about as far off as the measured ones are large. Against 19 etch rates of Si, Ge and their compounds, each taken as one site's barrier, it's 27 kJ/mol (30%) off, and orders only 16 of 21 clear pairs rightly, so it doesn't predict selectivities. Its 22 activation energies are 30 kJ/mol (51%) too low on average. No molecule tested an oxidation, fluoride's attack on Si, or any bond of Si or Ge but Si–O, and nothing tested HfO₂, ZrO₂, a low-k film or any III–V compound but AlN. For Si–Si and Si–H bonds, ωB97M-V's barriers are 4 kJ/mol (5%) off on average against five etch rates of silicon, in baths with no oxidant. In our own tests, three new searches in place of the one, with an earlier and less thorough way of following them up, moved 102 barriers by 4 kJ/mol (6%) on average, 13 of them by over 10, and by at most 26. Converging and vibrating the structures again in a triple-zeta basis on every atom moved 21 smaller cases' barriers by 1.2 kJ/mol (1.4%) on average, and by at most 4. The forces leave out the grid's response. Adding it, on a finer grid, moved 34 structures' free energies by 0.3 kJ/mol on average (0.4% of a typical barrier), and by at most 3.", "separate_reactants": {"about": "The zero of every level is the cluster alone at 1 mol/L, and the etchant together with its waters at 1 mol/L, each in the continuum. The etchant's waters are arranged as in a further search, for forms with fewer hydrogen bonds, whose softer vibrations lower the free energy. ", "cluster": {"centre": "Si2", "centre's_charge": 0.52, "centre's_neighbours": [{"atoms": "Si2–Si5", "group": "SiH₃, which leaves", "length_ang": 2.355, "bond_order": 0.95, "charge": 0.36}, {"atoms": "Si2–O1", "group": "OH", "length_ang": 1.682, "bond_order": 0.74, "charge": -0.9, "hydrogen_bonds_accepted": 0, "angle_from_the_leaving_atom": 111}, {"atoms": "Si2–Si3", "group": "SiH₃", "length_ang": 2.348, "bond_order": 0.97, "charge": 0.39, "angle_from_the_leaving_atom": 110}, {"atoms": "Si2–Si4", "group": "SiH₃", "length_ang": 2.355, "bond_order": 0.95, "charge": 0.36, "angle_from_the_leaving_atom": 109}], "highest_filled_eV": -9.275, "lowest_empty_eV": 0.667}, "etchant_with_its_waters": {"molecules": "HO₂⁻ + 3 H₂O", "highest_filled_eV": -8.871, "imaginary_modes_counted_as_real_per_cm": ["54i"]}}, "mechanism": "associative: the centre takes a new group, and the bond breaks afterwards", "lowest_path_found": [{"point": "the reactants' complex", "molecules": "Si₄H₉O⁻ + H₂O₂ + 3 H₂O", "free_energy_at_25_C_kJ_per_mol": {"ωB97M-V": -1.4, "PBE0-D3(BJ)": -6.5, "r²SCAN-D4": -9.2, "LC-ωPBE-D3(BJ)": 0.5, "ωB97M-V in C-PCM": -6.5}, "energy_without_thermal_terms_by_ωB97M-V_kJ_per_mol": -71.6, "centre": "Si2", "centre's_charge": 0.56, "centre's_neighbours": [{"atoms": "Si2–Si5", "group": "SiH₃, which leaves", "length_ang": 2.361, "bond_order": 0.93, "charge": 0.32}, {"atoms": "Si2–O1", "group": "O", "length_ang": 1.626, "bond_order": 0.88, "charge": -1.0, "hydrogen_bonds_accepted": 3, "angle_from_the_leaving_atom": 112}, {"atoms": "Si2–Si3", "group": "SiH₃", "length_ang": 2.361, "bond_order": 0.93, "charge": 0.32, "angle_from_the_leaving_atom": 106}, {"atoms": "Si2–Si4", "group": "SiH₃", "length_ang": 2.359, "bond_order": 0.94, "charge": 0.33, "angle_from_the_leaving_atom": 106}]}, {"point": "saddle 1", "what": "Between the two ends of its descents, Si2–O6 forms.", "unstable_mode_per_cm": "88i", "that_mode_mostly_changes": ["Si2–O6"], "free_energy_at_25_C_kJ_per_mol": {"ωB97M-V": 30.5, "PBE0-D3(BJ)": 37.0, "r²SCAN-D4": 29.5, "LC-ωPBE-D3(BJ)": 40.4, "ωB97M-V in C-PCM": 24.9}, "energy_without_thermal_terms_by_ωB97M-V_kJ_per_mol": -46.6, "centre": "Si2", "centre's_charge": 0.59, "centre's_neighbours": [{"atoms": "Si2–Si5", "group": "SiH₃, which leaves", "length_ang": 2.352, "bond_order": 0.93, "charge": 0.33}, {"atoms": "Si2–O1", "group": "OH", "length_ang": 1.691, "bond_order": 0.71, "charge": -0.88, "hydrogen_bonds_accepted": 1, "angle_from_the_leaving_atom": 123}, {"atoms": "Si2–Si3", "group": "SiH₃", "length_ang": 2.388, "bond_order": 0.89, "charge": 0.28, "angle_from_the_leaving_atom": 99}, {"atoms": "Si2–Si4", "group": "SiH₃", "length_ang": 2.347, "bond_order": 0.94, "charge": 0.35, "angle_from_the_leaving_atom": 112}, {"atoms": "Si2–O6", "group": "O(O)", "length_ang": 2.301, "bond_order": 0.19, "charge": -0.54, "hydrogen_bonds_accepted": 2, "angle_from_the_leaving_atom": 82}]}, {"point": "intermediate 1", "what": "an adduct", "molecules": "Si₄H₁₁O₃⁻ + 3 H₂O", "free_energy_at_25_C_kJ_per_mol": {"ωB97M-V": 14.4, "PBE0-D3(BJ)": 20.2, "r²SCAN-D4": 11.3, "LC-ωPBE-D3(BJ)": 32.3, "ωB97M-V in C-PCM": 3.2}, "energy_without_thermal_terms_by_ωB97M-V_kJ_per_mol": -63.3, "centre": "Si2", "centre's_charge": 0.79, "centre's_neighbours": [{"atoms": "Si2–Si5", "group": "SiH₃, which leaves", "length_ang": 2.498, "bond_order": 0.73, "charge": 0.14}, {"atoms": "Si2–O1", "group": "OH", "length_ang": 1.697, "bond_order": 0.69, "charge": -0.93, "hydrogen_bonds_accepted": 0, "angle_from_the_leaving_atom": 86}, {"atoms": "Si2–Si3", "group": "SiH₃", "length_ang": 2.368, "bond_order": 0.88, "charge": 0.28, "angle_from_the_leaving_atom": 90}, {"atoms": "Si2–Si4", "group": "SiH₃", "length_ang": 2.358, "bond_order": 0.9, "charge": 0.28, "angle_from_the_leaving_atom": 91}, {"atoms": "Si2–O6", "group": "O(O)", "length_ang": 1.856, "bond_order": 0.44, "charge": -0.56, "hydrogen_bonds_accepted": 1, "angle_from_the_leaving_atom": 174}]}, {"point": "saddle 2", "what": "Between the two ends of its descents, Si2–Si5 breaks.", "unstable_mode_per_cm": "37i", "that_mode_mostly_changes": ["Si2–Si5"], "free_energy_at_25_C_kJ_per_mol": {"ωB97M-V": 44.0, "PBE0-D3(BJ)": 55.3, "r²SCAN-D4": 48.2, "LC-ωPBE-D3(BJ)": 69.6, "ωB97M-V in C-PCM": 32.7}, "energy_without_thermal_terms_by_ωB97M-V_kJ_per_mol": -28.6, "centre": "Si2", "centre's_charge": 1.02, "centre's_neighbours": [{"atoms": "Si2–Si5", "group": "SiH₃, which leaves", "length_ang": 3.728, "bond_order": 0.06, "charge": -0.28}, {"atoms": "Si2–O1", "group": "OH", "length_ang": 1.665, "bond_order": 0.71, "charge": -0.9, "hydrogen_bonds_accepted": 1, "angle_from_the_leaving_atom": 62}, {"atoms": "Si2–Si3", "group": "SiH₃", "length_ang": 2.352, "bond_order": 0.93, "charge": 0.34, "angle_from_the_leaving_atom": 76}, {"atoms": "Si2–Si4", "group": "SiH₃", "length_ang": 2.36, "bond_order": 0.92, "charge": 0.33, "angle_from_the_leaving_atom": 86}, {"atoms": "Si2–O6", "group": "O(O)", "length_ang": 1.699, "bond_order": 0.7, "charge": -0.53, "hydrogen_bonds_accepted": 1, "angle_from_the_leaving_atom": 167}]}, {"point": "intermediate 2", "what": "an intermediate with the bond broken and a new group on the centre", "molecules": "Si₃H₈O₃ + SiH₃⁻ + 3 H₂O", "free_energy_at_25_C_kJ_per_mol": {"ωB97M-V": 30.1, "PBE0-D3(BJ)": 36.6, "r²SCAN-D4": 28.4, "LC-ωPBE-D3(BJ)": 53.0, "ωB97M-V in C-PCM": 17.8}, "energy_without_thermal_terms_by_ωB97M-V_kJ_per_mol": -39.2, "centre": "Si2", "centre's_charge": 1.01, "centre's_neighbours": [{"atoms": "Si2–Si5", "group": "SiH₃, which leaves", "length_ang": 4.162, "bond_order": 0, "charge": -0.25}, {"atoms": "Si2–O1", "group": "OH", "length_ang": 1.654, "bond_order": 0.78, "charge": -0.88, "hydrogen_bonds_accepted": 1, "angle_from_the_leaving_atom": 47}, {"atoms": "Si2–Si3", "group": "SiH₃", "length_ang": 2.345, "bond_order": 0.94, "charge": 0.35, "angle_from_the_leaving_atom": 143}, {"atoms": "Si2–Si4", "group": "SiH₃", "length_ang": 2.357, "bond_order": 0.93, "charge": 0.34, "angle_from_the_leaving_atom": 68}, {"atoms": "Si2–O6", "group": "O(O)", "length_ang": 1.696, "bond_order": 0.69, "charge": -0.56, "hydrogen_bonds_accepted": 0, "angle_from_the_leaving_atom": 106}]}, {"point": "saddle 3", "what": "Between the two ends of its descents, H11 moves from O1 to Si5.", "unstable_mode_per_cm": "932i", "that_mode_mostly_changes": ["O1–H11", "Si5–H11"], "free_energy_at_25_C_kJ_per_mol": {"ωB97M-V": 31.8, "PBE0-D3(BJ)": 35.9, "r²SCAN-D4": 22.0, "LC-ωPBE-D3(BJ)": 53.8, "ωB97M-V in C-PCM": 21.9}, "energy_without_thermal_terms_by_ωB97M-V_kJ_per_mol": -33.3, "centre": "Si2", "centre's_charge": 1.01, "centre's_neighbours": [{"atoms": "Si2–Si5", "group": "SiH₃, which leaves", "length_ang": 3.976, "bond_order": 0, "charge": -0.06}, {"atoms": "Si2–O1", "group": "OH", "length_ang": 1.63, "bond_order": 0.85, "charge": -0.94, "hydrogen_bonds_accepted": 1, "angle_from_the_leaving_atom": 46}, {"atoms": "Si2–Si3", "group": "SiH₃", "length_ang": 2.347, "bond_order": 0.94, "charge": 0.35, "angle_from_the_leaving_atom": 150}, {"atoms": "Si2–Si4", "group": "SiH₃", "length_ang": 2.361, "bond_order": 0.92, "charge": 0.32, "angle_from_the_leaving_atom": 71}, {"atoms": "Si2–O6", "group": "O(O)", "length_ang": 1.711, "bond_order": 0.65, "charge": -0.54, "hydrogen_bonds_accepted": 1, "angle_from_the_leaving_atom": 100}], "other_changing_bonds": [{"atoms": "O1–H11", "length_ang": 1.178, "bond_order": 0.45}, {"atoms": "Si5–H11", "length_ang": 1.903, "bond_order": 0.47}]}, {"point": "the products' complex", "molecules": "Si₃H₇O₃⁻ + SiH₄ + 3 H₂O", "free_energy_at_25_C_kJ_per_mol": {"ωB97M-V": -71.7, "PBE0-D3(BJ)": -49.5, "r²SCAN-D4": -69.7, "LC-ωPBE-D3(BJ)": -50.3, "ωB97M-V in C-PCM": -78.3}, "energy_without_thermal_terms_by_ωB97M-V_kJ_per_mol": -143.9, "centre": "Si2", "centre's_charge": 1.05, "centre's_neighbours": [{"atoms": "Si2–Si5", "group": "SiH₄, which leaves", "length_ang": 4.401, "bond_order": 0, "charge": 0.58}, {"atoms": "Si2–O1", "group": "O", "length_ang": 1.597, "bond_order": 0.98, "charge": -1.07, "hydrogen_bonds_accepted": 2}, {"atoms": "Si2–Si3", "group": "SiH₃", "length_ang": 2.365, "bond_order": 0.9, "charge": 0.3}, {"atoms": "Si2–Si4", "group": "SiH₃", "length_ang": 2.362, "bond_order": 0.9, "charge": 0.29}, {"atoms": "Si2–O6", "group": "O(O)", "length_ang": 1.714, "bond_order": 0.64, "charge": -0.55, "hydrogen_bonds_accepted": 0}]}], "barrier": {"at_25_C_kJ_per_mol": {"ωB97M-V": 45.3, "PBE0-D3(BJ)": 61.8, "r²SCAN-D4": 57.4, "LC-ωPBE-D3(BJ)": 69.6, "ωB97M-V in C-PCM": 39.2}, "range_over_the_methods_kJ_per_mol": 30.4, "that_range_as_percent_of_ωB97M-V's_barrier": 67, "by_ωB97M-V_it_runs": "from the reactants' complex to saddle 2", "its_parts_by_ωB97M-V_kJ_per_mol": {"energy_in_a_vacuum": 32.8, "the_continuum": 10.3, "zero_point_energy": -3.3, "thermal_enthalpy": -3.0, "minus_T_times_entropy": 8.6}, "the_same_rise_by_the_structures'_B3LYP-D4_kJ_per_mol": 65.0}, "rates": [{"celsius": 25, "barrier_by_ωB97M-V_kJ_per_mol": 45.3, "log10_of_the_rate_per_second_with_1_mol_per_L_of_etchant": {"ωB97M-V": 4.9, "PBE0-D3(BJ)": 2.0, "r²SCAN-D4": 2.7, "LC-ωPBE-D3(BJ)": 0.6, "ωB97M-V in C-PCM": 5.9}, "log10_of_the_dilute_rate_constant_from_the_separate_reactants_by_ωB97M-V_L_per_mol_s": 5.1}, {"celsius": 80, "barrier_by_ωB97M-V_kJ_per_mol": 55.6, "log10_of_the_rate_per_second_with_1_mol_per_L_of_etchant": {"ωB97M-V": 4.6, "PBE0-D3(BJ)": 3.0, "r²SCAN-D4": 4.0, "LC-ωPBE-D3(BJ)": 0.8, "ωB97M-V in C-PCM": 6.3}}], "net_reaction": {"about": "That bond's reaction with the neutral reagent, between separate molecules in the continuum with no explicit water, each at 1 mol/L but for water, which is pure. Against eight measured equilibria, ωB97M-V's net reactions are 28 kJ/mol (109%) too favourable for the four in which HF replaces a borate's OH, and 6 (47%) off on average for the rest.", "smiles": "OO + O[Si]([SiH3])([SiH3])[SiH3] >> OO[Si](O)([SiH3])[SiH3] + [SiH4]", "free_energy_at_25_C_kJ_per_mol": {"ωB97M-V": -83.7, "PBE0-D3(BJ)": -59.3, "r²SCAN-D4": -78.1, "LC-ωPBE-D3(BJ)": -65.6, "CCSD(T)": -79.0, "ωB97M-V in C-PCM": -88.5}, "energy_without_thermal_terms_by_ωB97M-V_kJ_per_mol": -80.3}, "starts_in_the_search": 8437, "series": ["Si–SiH₃, with OH or SiH₃ on the centre, in which what changes is the number of SiH₃ groups on the centre", "Si(OH)–SiH₃, with SiH₃ or GeH₃ on the centre, in which what changes is the number of GeH₃ groups on the centre", "M(OH) with three M′H₃ groups, one of which leaves, in which what changes is the elements M and M′", "Si(SiH₃)(OH)R–SiH₃, in which what changes is the group R on the centre", "Si(SiH₃)₂(OH)–SiH₃ with each etchant"], "structures_ang": {"the separate cluster": ["O 1.769 0.957 -0.796", "Si 0.400 0.199 -0.180", "Si 0.738 -2.098 -0.523", "Si 0.139 0.630 2.121", "Si -1.545 0.896 -1.312", "H 1.812 1.925 -0.749", "H 1.955 -2.570 0.191", "H -0.440 -2.839 0.001", "H 0.890 -2.403 -1.970", "H 1.317 0.153 2.893", "H -0.026 2.088 2.373", "H -1.073 -0.075 2.619", "H -1.761 2.358 -1.143", "H -2.724 0.178 -0.758", "H -1.449 0.602 -2.767"], "the reactants' complex": ["O -0.587 0.583 -0.502", "Si 0.926 -0.001 -0.398", "Si 1.102 -1.853 1.056", "Si 2.470 1.607 0.376", "Si 1.742 -0.734 -2.489", "O -0.969 1.285 2.585", "O -1.506 1.998 1.447", "O -2.564 -0.903 2.495", "O -1.420 1.505 -2.854", "O -2.535 -1.161 -0.206", "H -3.329 -0.784 -0.612", "H 0.181 -2.956 0.662", "H 0.787 -1.499 2.468", "H 2.489 -2.400 1.033", "H 3.851 1.045 0.396", "H 2.490 2.809 -0.506", "H 2.158 2.077 1.755", "H 0.844 -1.754 -3.102", "H 1.869 0.385 -3.466", "H 3.090 -1.353 -2.344", "H -1.125 1.472 0.659", "H -1.547 0.473 2.623", "H -2.122 -1.684 2.861", "H -2.597 -1.059 1.514", "H -1.088 1.185 -1.967", "H -0.803 2.206 -3.108", "H -1.804 -0.490 -0.375"], "saddle 1": ["O 1.826 0.618 0.201", "Si 0.204 0.809 0.641", "Si 0.636 1.922 2.710", "Si -1.075 2.375 -0.550", "Si -1.120 -0.962 1.441", "O -0.089 -0.317 -1.344", "O 0.966 0.013 -2.303", "O 2.697 -2.053 0.798", "O 0.746 -2.836 -1.056", "O -2.303 -0.644 -2.791", "H 1.909 0.407 -0.754", "H 1.465 3.155 2.541", "H -0.633 2.365 3.364", "H 1.350 1.087 3.725", "H -0.492 2.594 -1.906", "H -2.471 1.891 -0.731", "H -1.163 3.715 0.101", "H -0.299 -1.969 2.171", "H -1.924 -1.690 0.423", "H -2.078 -0.387 2.430", "H 0.648 0.839 -2.711", "H 2.029 -2.442 0.189", "H 2.518 -1.094 0.727", "H 0.013 -3.400 -0.771", "H 0.355 -1.920 -1.160", "H -2.241 -1.543 -3.145", "H -1.474 -0.531 -2.243"], "intermediate 1": ["O -0.127 0.100 -1.616", "Si 0.978 0.329 -0.348", "Si 1.686 -1.366 1.146", "Si 2.040 2.417 -0.083", "Si 2.730 -0.402 -1.973", "O -0.350 0.695 0.895", "O -1.166 1.876 0.587", "O -2.008 -0.806 2.384", "O -3.814 -1.557 0.511", "O -2.852 0.459 -1.016", "H -1.080 0.201 -1.412", "H 1.542 -2.706 0.502", "H 1.046 -1.488 2.492", "H 3.147 -1.183 1.392", "H 3.510 2.209 0.084", "H 1.895 3.260 -1.309", "H 1.606 3.275 1.061", "H 2.476 -1.745 -2.600", "H 2.858 0.513 -3.160", "H 4.141 -0.511 -1.470", "H -1.891 1.485 0.040", "H -1.354 -0.281 1.845", "H -1.481 -1.491 2.822", "H -3.157 -1.388 1.237", "H -3.577 -2.424 0.150", "H -3.287 -0.292 -0.532", "H -3.511 0.819 -1.627"], "saddle 2": ["O 0.931 0.055 -0.331", "Si -0.437 0.488 0.513", "Si 0.008 2.221 2.039", "Si -2.300 0.837 -0.893", "Si 1.250 3.091 -1.554", "O -0.917 -0.910 1.353", "O 0.063 -1.240 2.384", "O -1.615 -2.993 -0.508", "O 1.059 -2.471 -1.328", "O 1.368 -3.274 1.275", "H 1.242 0.889 -0.817", "H 1.451 2.271 2.388", "H -0.774 2.021 3.292", "H -0.389 3.528 1.456", "H -2.581 2.291 -0.998", "H -2.022 0.302 -2.252", "H -3.514 0.164 -0.357", "H -0.022 3.872 -1.859", "H 1.953 4.168 -0.736", "H 1.962 3.350 -2.878", "H 0.546 -2.019 1.969", "H -0.751 -2.942 -0.964", "H -1.488 -2.393 0.252", "H 1.086 -1.507 -1.110", "H 1.700 -2.613 -2.040", "H 1.322 -3.092 0.304", "H 0.868 -4.095 1.399"], "intermediate 2": ["O -0.005 0.314 -0.863", "Si 1.184 -0.617 -0.189", "Si 2.080 -1.900 -1.936", "Si 2.693 0.662 1.093", "Si -0.342 3.153 0.693", "O 0.588 -1.661 1.007", "O -0.160 -2.765 0.409", "O -2.117 0.486 1.967", "O -2.270 -0.657 -2.088", "O -2.597 -1.760 0.448", "H -0.256 1.153 -0.335", "H 1.009 -2.385 -2.844", "H 2.824 -3.067 -1.394", "H 3.024 -1.068 -2.730", "H 2.168 0.930 2.455", "H 2.974 1.952 0.412", "H 3.972 -0.089 1.224", "H 0.449 3.522 1.937", "H 0.431 3.988 -0.316", "H -1.525 4.089 0.893", "H -1.109 -2.420 0.455", "H -1.573 1.132 1.454", "H -2.906 0.986 2.227", "H -1.418 -0.293 -1.749", "H -2.014 -1.317 -2.750", "H -2.624 -1.421 -0.477", "H -2.482 -0.948 0.999"], "saddle 3": ["O -0.721 1.032 0.036", "Si -0.152 0.157 1.287", "Si 0.262 1.568 3.117", "Si -1.504 -1.722 1.752", "Si -2.278 -0.728 -1.954", "O 1.299 -0.673 0.920", "O 2.435 0.245 0.875", "O 0.692 2.446 -1.786", "O 1.285 -1.947 -1.637", "O 2.645 0.511 -1.767", "H -1.348 0.398 -0.734", "H 0.945 2.819 2.693", "H 1.102 0.888 4.138", "H -1.030 1.943 3.754", "H -1.091 -2.332 3.046", "H -1.398 -2.764 0.698", "H -2.928 -1.311 1.871", "H -1.428 -1.845 -2.540", "H -3.464 -1.538 -1.476", "H -2.837 -0.137 -3.230", "H 2.569 0.363 -0.116", "H 0.175 2.004 -1.064", "H 1.015 3.273 -1.397", "H 1.255 -1.662 -0.700", "H 0.359 -1.895 -1.935", "H 2.166 -0.323 -1.967", "H 1.975 1.229 -1.883"], "the products' complex": ["O 0.737 1.236 -1.026", "Si -0.572 1.040 -0.131", "Si -2.516 0.591 -1.401", "Si -0.863 2.832 1.380", "Si -1.327 -3.293 0.012", "O -0.572 -0.391 0.813", "O 0.369 -0.296 1.927", "O 3.000 1.775 0.229", "O 1.873 -1.010 -1.856", "O 2.715 -0.940 0.796", "H -0.526 -2.765 -1.116", "H -2.829 1.765 -2.265", "H -3.712 0.334 -0.552", "H -2.330 -0.582 -2.299", "H 0.424 3.234 2.014", "H -1.391 4.034 0.672", "H -1.827 2.509 2.470", "H -1.718 -4.691 -0.312", "H -0.528 -3.310 1.259", "H -2.562 -2.495 0.188", "H 1.229 -0.610 1.517", "H 2.124 1.639 -0.249", "H 2.790 2.357 0.975", "H 1.168 -1.651 -2.028", "H 1.396 -0.160 -1.606", "H 2.461 -1.159 -0.132", "H 2.987 0.005 0.719"]}, "run_times": ["search by a learned potential (OrbMol-v2) plus a model of solvation (27 atoms): 728 s on 32 vCPUs (AMD EPYC).", "convergence of saddles, with the descents to their ends, by B3LYP-D4 in C-PCM water, in PySCF, 4 runs (27 atoms): 599 to 2,318 s each on 8 vCPUs (AMD EPYC, Intel Xeon).", "relaxation of the lowest candidates by B3LYP-D4 in C-PCM water, in PySCF, 5 runs (27 atoms): 46 to 655 s each on 8 vCPUs (AMD EPYC, Intel Xeon).", "vibrations by B3LYP-D4 in C-PCM water, in PySCF, 9 runs (14 to 27 atoms): 125 to 1,117 s each on 16 vCPUs (AMD EPYC, Intel Xeon).", "def2-TZVPD single points in PySCF, in four functionals in SMD water, and in ωB97M-V also in C-PCM and a vacuum, 14 runs (4 to 27 atoms): 22 to 1,223 s each on 4 vCPUs (AMD EPYC, Intel Xeon).", "search by a learned potential (OrbMol-v2) plus a model of solvation, 3 runs (12 to 15 atoms): 21 to 329 s each on 16 vCPUs (AMD EPYC).", "relaxation of the lowest candidates by B3LYP-D4 in C-PCM water, in PySCF, 5 runs (4 to 15 atoms): 15 to 177 s each on 4 vCPUs (AMD EPYC).", "vibrations by B3LYP-D4 in C-PCM water, in PySCF, 3 runs (4 to 12 atoms): 13 to 170 s each on 4 vCPUs (AMD EPYC).", "search by a learned potential (OrbMol-v2) plus a model of solvation, 2 runs (4 to 5 atoms): 16 to 60 s each on 4 vCPUs (AMD EPYC)."]}